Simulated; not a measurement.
{"series": "SiHCl* → SiCl* + H* on CoSi(100)", "what_changes": "the layer that covers the face", "about": "These values are gathered from the members' own records, and the series may have further members that aren't given here. A pair of members is compared in the methods that have both. The methods disagree on it if two put it in opposite orders, each by more than any stated margin, and it's otherwise too close to tell if one is within that margin. Signs are counted likewise. A percentage is null where the mean size is within the margin. Agreement between methods doesn't show that they're right.", "quantities": [{"quantity": "the top above the reactants, in eV", "methods_and_checks": ["Plane-wave PAW DFT. rev-vdW-DF2 made the structures and vibrations, from starts that learned potentials proposed, and r²SCAN+rVV10, optB88-vdW and RPBE are single points on those structures. optB88-vdW is close kin to rev-vdW-DF2, so their agreement shows little. RPBE has no dispersion, so it binds large fragments too weakly, to the slab and to each other. A star marks what is adsorbed. Energies are electronic, with no zero-point energy unless they say so. PET-MAD ran with D3 dispersion. A covered cell keeps its whole layer, and no barrier to getting through that is counted. Against 15 barriers of small molecules on Ru, Rh, Ir and NiAl, derived from measurements (three are those of functionals that match molecular beams, one of them RPBE), the mean absolute error was 0.41 eV (46% of the mean size) in rev-vdW-DF2, 0.50 (55%) in r²SCAN+rVV10, 0.35 (39%) in optB88-vdW and 0.16 (18%) in RPBE. On average rev-vdW-DF2 put the 7 from the gas 0.56 eV (77%) too low, the 5 splittings on the surface 0.29 eV (31%) too low and the 3 recombinations 0.28 eV (22%) too high. In rev-vdW-DF2, 29 differences between them of over 0.2 eV (0.87 on average) were 58% off, and 86% had the right sign. So rev-vdW-DF2 missed our pass mark (0.2 eV and 25%, with differences under 50% off and 85% right in sign). RPBE met it. Trends between faces are barely tested. No measured case had a halogen, a precursor or a large ligand, or was on Mo or a silicide. That check is of clean faces. Among spectators only two values were checked, water's binding among O on Ru and CO's barrier to burning among O on Rh (with 0.44 of a layer, against the measured 0.5), and the mean absolute error was 0.18 eV (20% of the mean size) in rev-vdW-DF2, 0.33 (37%) in r²SCAN+rVV10, 0.18 (21%) in optB88-vdW and 0.27 (30%) in RPBE. These are too few for a pass."], "members": [{"member": "none", "rev-vdW-DF2": 0.26, "r²SCAN+rVV10": 0.22, "optB88-vdW": 0.28, "RPBE": 0.15}, {"member": "Si*, 16 in the cell, or 13.7 a nm²", "note": "Its own record lists doubts.", "rev-vdW-DF2": 0.41, "optB88-vdW": 0.54, "RPBE": 0.46}]}]}